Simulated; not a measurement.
{"formula": "La4SbAs2P", "space_group": "P2/m", "property": "Mössbauer parameters", "of": {"nucleus": "121Sb"}, "method": {"name": "r²SCAN+rVV10", "program": "dft", "known_error": "In our tests its isomer shifts missed 16 measured ones by 0.5 mm/s on average, and its quadrupole couplings missed 83 measured ones of various elements, three of them Sb's, by 10% in the median."}, "notes": ["The parameters are for atoms at rest. Velocities are for the γ ray of 37.13 keV. The coupling is eQVzz, for the ground level's tabulated quadrupole moment Q of −543 mb (Stone, IAEA, INDC(NDS)-0833, 2021).", "The isomer shift is against InSb, from the density at the nucleus by a straight line that is fitted to the measured shifts of 16 sites. In our tests that line put InSb itself at +0.47 mm/s, and not at zero. How well it ranks similar crystals hasn't been tested.", "Spin–orbit coupling is left out, which can move the gradients at and beside Sb. In our tests it moved some heavy elements' by next to nothing, and Bi's in Bi₂Se₃ by over half."], "caution": "The crystal's structure or ground state is in some doubt; see the notes after the results.", "values": {"sites": {"Sb": {"isomer_shift_mm_per_s": 0.97, "quadrupole_coupling_mm_per_s": 0.33, "Vzz_1e21_V_per_m2": -0.75, "asymmetry": 0.69, "Vzz_axis": "towards a neighbouring La"}}}, "structure": {"cell": {"a": 7.636, "b": 4.404, "c": 7.649, "beta": 109.43}, "sites": [["La", "2m", 0.2511, 0, 0.7418], ["La", "2n", 0.2577, 0.5, 0.2615], ["Sb", "1a", 0, 0, 0], ["As", "1e", 0.5, 0.5, 0], ["As", "1g", 0.5, 0, 0.5], ["P", "1f", 0, 0.5, 0.5]], "relaxed_in": "r²SCAN+rVV10", "starting_structure": "a calculated one from the Alexandria database"}, "ground_state": {"method": "r²SCAN+rVV10", "program": "dft", "energy_above_hull_meV_per_atom": 34, "magnetic_order": "none"}, "notes_on_the_results": {"notes": ["By Löwdin's projections, Sb's valence shell holds 1.51 s and 3.87 p electrons, of which the p orbital along the axis of Vzz holds 1.30 electrons, and the two across it 1.29 each on average. These counts move charge from anions to cations, so they compare only between sites with like neighbours, and to about 0.03 electron. In our tests an imbalance of under 0.2 electron followed the gradient poorly. In a few test crystals an s electron was worth about −19 mm/s of shift, and a p electron +1.", "The remaining notes are on the crystal's structure and ground state.", "The ground state's bands, in r²SCAN+rVV10, touch or overlap only slightly, and that functional can close a real gap."]}, "run_times": {"this_property": ["r²SCAN+rVV10 single point with electric field gradients, 2 runs (8 atoms): 19 s (768 k-points) and 25 s (1,760 k-points) on 16 vCPUs (AMD EPYC).", "r²SCAN+rVV10 single point (8 atoms, 384 k-points): 16 s on 16 vCPUs (AMD EPYC).", "Together these used 16 vCPU-minutes."]}}